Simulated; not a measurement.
{"formula": "LaIr3", "space_group": "R-3m", "property": "relaxed structure and ground state", "method": {"name": "optB88-vdW", "program": "VASP 6.6.1", "in_general": "The crystal is relaxed with density functional theory in VASP, a plane-wave PAW code, using optB88-vdW, a nonlocal van der Waals functional, with spin. DFT starts from a learned potential's guess (PET-MAD or PET-OMat) where that lies near the starting structure, and from the starting structure too where the guess goes far. A few collinear magnetic orders are tried wherever a moment survives, and the relaxation keeps the starting symmetry unless such an order lowers it. All this is at 0 K, for perfectly ordered crystals, without zero-point energy, spin–orbit coupling or a Hubbard U. VASP gives the energies, forces and stresses, and our own optimiser moves the atoms and the cell, with the stress corrected for the finite cutoff."}, "structure": {"cell": {"a": 5.415, "c": 26.732}, "sites": [["La", "3a", 0, 0, 0], ["La", "6c", 0, 0, 0.1395], ["Ir", "3b", 0, 0, 0.5], ["Ir", "6c", 0, 0, 0.3317], ["Ir", "18h", 0.1646, 0.8354, 0.4137]], "relaxed_in": "optB88-vdW", "starting_structure": "a calculated one from the Materials Project", "before_relaxation": {"space_group": "R-3m", "cell": {"a": 5.393, "c": 26.583}, "sites": [["La", "3a", 0, 0, 0], ["La", "6c", 0, 0, 0.1396], ["Ir", "3b", 0, 0, 0.5], ["Ir", "6c", 0, 0, 0.3313], ["Ir", "18h", 0.1641, 0.8359, 0.4134]]}}, "values": {"volume_Å3_per_atom": 18.85, "density_g_per_cm3": 15.76, "formation_energy_eV_per_atom": -0.591, "band_gap_eV": 0.0, "magnetic_order": "none"}, "notes_on_the_results": {"notes": ["Relaxed LaIr₃: space group R-3m, 12 atoms in the primitive cell, 18.85 Å³ per atom, 15.76 g/cm³", "Neighbours: La1 has 18 Ir (6 at 3.13 and 12 at 3.46 Å) and 2 La at 3.73 Å. La2 has 12 Ir (6 at 3.14, 3 at 3.21 and 3 at 3.42 Å) and 4 La (3 at 3.45 and 1 at 3.73 Å). Ir1 has 6 Ir at 2.78 Å and 6 La at 3.21 Å [icosahedron]. Ir2 has 9 Ir (3 at 2.63, 3 at 2.68 and 3 at 3.13 Å) and 3 La at 3.13 Å. Ir3 has 7 Ir at 2.63 to 2.78 Å and 5 La (2 at 3.14, 1 at 3.42 and 2 at 3.46 Å) [icosahedron].", "Formation energy: −0.591 eV per atom, from double hcp La (space group P6_3/mmc) and fcc Ir (space group Fm-3m).", "Magnetism: no moments. No lower state came from starting with parallel or opposed spins.", "Band gap (optB88-vdW): none, so it is a metal. The density of states at the Fermi level, averaged over about 0.1 eV, is 0.96 per eV per atom."]}, "run_times": {"this_calculation": ["VASP, optB88-vdW single point, 13 runs (12 atoms): from 70 s (25 k-points, spin-polarised, light settings) to 5.9 min (108 k-points, spin-polarised, light settings) on 16 vCPUs, summing to 48 min.", "The learned potential PET-OMat, finite-difference Hessian to precondition DFT's relaxation (12 atoms): 9 s on 4 vCPUs (Intel Xeon).", "VASP, optB88-vdW relaxation (12 atoms, 108 k-points, 3 steps): 5.9 min on 16 vCPUs (AMD EPYC).", "VASP, optB88-vdW single point with band energies (12 atoms, 242 k-points, bands at 68 k-points): 8.7 min on 16 vCPUs (Intel Xeon).", "Together these used 17 vCPU-hours."]}}